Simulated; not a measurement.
{"formula": "Hf15In4Al", "space_group": "P4/mmm", "property": "relaxed structure and formation energy", "method": {"name": "r²SCAN", "program": "dft", "known_error": "On alloys and other crystals with few anions or none in our tests, it missed measured formation enthalpies by 0.05 eV per atom and volumes by 1.5% on average. Its competing phases and elements may have used any of our builds. Put on one zero, their energies agreed within 0.13 meV per atom in nine of ten, but about one magnetic run in fifty ended in another state."}, "notes": ["A learned potential took the relaxation's first steps, and DFT finished it. No distortion of lower symmetry was looked for, except any that an order of spins or orbitals brings, so the crystal may be unstable against one.", "The values with spin–orbit coupling rest on a further run, with no atom moved. All the others leave it out.", "The hull is built from a list of measured and predicted phases of these elements, in the same method. Most of those were relaxed by a learned potential and then loosely by DFT, which in a few left the potential's cell as it was.", "In our tests the cohesive energies of 22 transition metals missed by 0.4 eV per atom on average, and a compound carries its elements' errors in proportion.", "The states at the Fermi level are averaged over about 0.1 eV.", "A label such as Hf1 counts that element's sites, in the structure's order.", "The formation energy is relative to hcp Hf, tetragonal In and fcc Al.", "Our list of phases has no other structure of this formula, so none was compared."], "values": {"formation_energy_eV_per_atom": -0.196, "energy_above_hull_meV_per_atom": 5, "cohesive_energy_eV_per_atom": 5.63, "band_gap_eV": 0.0, "states_at_fermi_level_per_eV_per_atom": 0.72, "unenhanced_sommerfeld_coefficient_mJ_per_K2_per_mol_of_atoms": 1.7, "density_g_per_cm3": 12.38, "volume_Å3_per_atom": 21.21, "magnetic_order": "none", "formation_energy_with_spin_orbit_eV_per_atom": -0.193, "band_gap_with_spin_orbit_eV": 0.0, "states_at_fermi_level_with_spin_orbit_per_eV_per_atom": 0.74, "dimensions_of_bonding": 3, "is_polar": false, "nearest_neighbours_Å": {"Hf–Al": 3.05, "Hf–Hf": 3.05, "Hf–In": 3.11}, "neighbours": {"Hf1": "8 Hf at 3.05 Å and 4 Al at 3.11 Å [cuboctahedron]", "Hf2, Hf3, Hf4 and Hf6": "8 Hf at 3.11 to 3.13 Å and 4 In at 3.11 to 3.12 Å [cuboctahedron]", "Hf5": "8 Hf (2 at 3.05, 4 at 3.11 and 2 at 3.13 Å), 2 Al at 3.05 Å and 2 In at 3.13 Å [cuboctahedron]", "In1 and In2": "12 Hf at 3.11 to 3.13 Å [cuboctahedron]", "Al": "12 Hf (8 at 3.05 and 4 at 3.11 Å) [cuboctahedron]"}, "lowest_mixture_of_other_formulas": [{"formula": "Hf3In", "space_group": "I4/mmm", "share_of_atoms": 0.8, "formation_energy_eV_per_atom": -0.185, "structure_is_by_analogy": true}, {"formula": "Hf4Al3", "space_group": "P6/mmm", "share_of_atoms": 0.117, "formation_energy_eV_per_atom": -0.446, "structure_is_from": "the Materials Project"}, {"formula": "Hf", "share_of_atoms": 0.083}], "energy_above_that_mixture_meV_per_atom": 5}, "structure": {"cell": {"a": 4.397, "c": 21.942}, "sites": [["Hf", "1a", 0, 0, 0], ["Hf", "2e", 0, 0.5, 0.5], ["Hf", "2g", 0, 0, 0.1977], ["Hf", "2g", 0, 0, 0.3993], ["Hf", "4i", 0, 0.5, 0.0962], ["Hf", "4i", 0, 0.5, 0.2983], ["In", "2h", 0.5, 0.5, 0.1976], ["In", "2h", 0.5, 0.5, 0.3992], ["Al", "1c", 0.5, 0.5, 0]], "relaxed_in": "r²SCAN", "before_relaxation": {"source": "a calculated one from the Alexandria database", "space_group": "P4/mmm", "cell": {"a": 4.411, "c": 22.021}, "sites": [["Hf", "1a", 0, 0, 0], ["Hf", "2e", 0, 0.5, 0.5], ["Hf", "2g", 0, 0, 0.1976], ["Hf", "2g", 0, 0, 0.3992], ["Hf", "4i", 0, 0.5, 0.096], ["Hf", "4i", 0, 0.5, 0.2983], ["In", "2h", 0.5, 0.5, 0.1976], ["In", "2h", 0.5, 0.5, 0.3992], ["Al", "1c", 0.5, 0.5, 0]]}}, "notes_on_the_results": {"notes": ["The relaxed crystal is itself among the listed phases, one from Alexandria.", "No lower state came from starting with parallel or opposed spins."]}, "run_times": {"relaxation_and_ground_state": ["The learned potential PET-MAD, first guess at the structure, which DFT may not use (20 atoms): 11 s on 4 vCPUs (AMD EPYC).", "r²SCAN single point, 12 runs (20 atoms): from 32 s (72 k-points, light settings) to 85 s (72 k-points, spin-polarised, light settings) on 4 vCPUs (Intel Xeon), summing to 14 min.", "r²SCAN single point, 3 runs (20 atoms): from 45 s to 80 s (both of those: 72 k-points, spin-polarised, light settings) on 16 vCPUs (Intel Xeon), summing to 3.1 min.", "r²SCAN relaxation (20 atoms, 98 k-points, 4 steps): 17 s on 16 vCPUs (Intel Xeon).", "r²SCAN single point with band energies (20 atoms, 100 k-points, bands at 75 k-points): 26 s on 16 vCPUs (Intel Xeon).", "r²SCAN single point with density of states (20 atoms, 50 k-points, 400-point k-mesh for the density of states): 19 s on 16 vCPUs (Intel Xeon).", "r²SCAN+SOC single point with density of states (20 atoms, 50 k-points, 400-point k-mesh for the density of states): 2.1 min on 16 vCPUs (Intel Xeon).", "Together these used 2.6 vCPU-hours."]}}